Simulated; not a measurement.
{"formula": "TiVMo6", "space_group": "P4/mmm", "property": "optical response and colour of a metal", "method": {"name": "r²SCAN", "program": "dft", "known_error": "In our tests on 21 metals, its reflectance near 633 nm missed the measured one by 4 percentage points in the median, but by 19 to 28 in copper, TiN and AuAl₂, and in an earlier test by 38 in VN."}, "notes": ["The spectrum is that of independent particles, without local fields or spin–orbit coupling. The free electrons' damping isn't calculated, but taken as 0.1 eV. The transitions between bands are smeared by 0.1 eV, and their lifetimes, which would smooth peaks and dips, are left out.", "A reflectance is a flat surface's at normal incidence, and the colour is that of its mirror reflection in daylight. They and ε are means over polarisations. The film is free-standing and has that mean ε, and the sunlight is AM1.5G. The sphere is far smaller than the wavelength, and a value for a range is a mean over photon energy. The dip is the lowest clear local minimum from 390 to 750 nm, and its place is only rough.", "The lowest plasmon is taken as the first energy at which ε₁ rises through zero with an ε₂ under 2, or under 5 if that zero is sharp. The strongest peak of energy loss can lie far higher. Over 8 eV ε₁ often grazes zero, so the plasmon can be many eV wide, and another zero could have counted. Its energy hasn't been tested against measurement."], "values": {"unscreened_plasma_energy_of_free_electrons_eV": 7.1, "least_unscreened_plasma_energy_over_polarisations_eV": 7.05, "polarisation_of_plasmon_and_onset": "none, as they are those of the mean ε", "lowest_plasmon_eV": 11.15, "interband_onset_eV": null, "reflectance_percent": {"450 nm": 57, "550 nm": 60, "633 nm": 61, "650 nm": 61}, "permittivity_at_633_nm": {"ε1": -2.4, "ε2": 30}, "dip_in_reflectance": {"wavelength_nm": 390, "reflectance_percent": 54}, "interband_ε2": {"0.5 eV": 73, "0.75 eV": 47, "1 eV": 40, "1.25 eV": 37, "1.5 eV": 34, "2 eV": 29, "3 eV": 22, "5 eV": 17}, "plasmonic_quality_−ε1/ε2_at_633_nm": 0.08, "colour_CIELAB": {"L*": 82, "a*": 0, "b*": 3, "C*": 3}, "sunlight_absorbed_by_an_opaque_piece_percent": 33, "daylight_through_a_10_nm_film_percent": 15, "width_of_hyperbolic_range_eV": 0.0, "absorption_of_a_small_sphere_in_water_um2_per_um3": {"400 to 700 nm": 10, "700 to 1350 nm": 3.7}, "mean_interband_ε2_from_800_to_2500_nm": 43}, "structure": {"cell": {"a": 4.422, "c": 6.248}, "sites": [["Ti", "1a", 0, 0, 0], ["V", "1d", 0.5, 0.5, 0.5], ["Mo", "1b", 0, 0, 0.5], ["Mo", "1c", 0.5, 0.5, 0], ["Mo", "4i", 0, 0.5, 0.2535]], "relaxed_in": "r²SCAN", "starting_structure": "a calculated one from the Open Quantum Materials Database"}, "ground_state": {"method": "r²SCAN", "program": "dft", "energy_above_hull_meV_per_atom": 26, "magnetic_order": "none"}, "notes_on_the_results": {"notes": ["The free electrons' plasma energy is 7.10 eV (7.0 across c and 7.2 along c). The mean ε₁ first rises through zero at 2.97 eV, but with an ε₂ of 22 that is too damped to count as a plasmon. The lowest zero that is sharp, or has little loss, is the plasmon at 11.15 eV.", "Up to 8 eV, the mean ε₂ of the transitions between bands has a local peak of 27 at 3.7 eV. It is already over 1 at 0.3 eV, the lowest energy that is looked at, so no onset is given. A clear window, in which it stays under 1 just above the plasmon, is looked for only where the plasmon lies under 5 eV.", "The absorption of a small sphere of it in water has no strong, clear peak between 0.5 and 5 eV, but rises to 24 μm² per μm³ by 5 eV. The sphere's plasmon needs ε₁ near −3.5 and a small ε₂.", "From 2.88 eV to 3.03 eV, ε₁ is negative for one polarisation and positive for another. But to count as hyperbolic it has to be larger in size than ε₂ in both, and no such range is 0.05 eV wide. Within that stretch it comes nearest at 2.93 eV, where ε is −0.73 + 23i across c and 0.68 + 21i along c."]}, "run_times": {"this_property": ["r²SCAN single point with independent-particle optics (8 atoms, 490 k-points, 245-point k-mesh for the optics, 134 bands, k·p interpolation between the k-points): 88 s on 4 vCPUs (AMD EPYC)."]}}